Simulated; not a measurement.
{"formula": "SrMgGaAl2", "space_group": "Imm2", "property": "Bader charges", "method": {"name": "r²SCAN, with Bader's analysis of the density", "program": "our DFT code", "known_error": "In our tests on over 100 crystals, our DFT code's and VASP's mean charges of an element differed by 0.01 e in the median, and by about 0.3 e at most, in perchlorates, where our DFT code's match a calculation with all the electrons."}, "notes": ["Sites are numbered by element in the order of the structure's list, and are given only where an element's atoms differ by 0.05 e or more.", "A Bader charge is not an oxidation state: in a salt it's usually smaller, and in an alloy it also counts how the atoms share the space.", "Our own script averages the atoms' charges, and gives any maximum of the density on a bond between two like atoms of a non-metal or metalloid to those atoms.", "Electrons between the atoms, as in an electride, count as an atom's unless the density has a maximum there."], "values": {"mean_charges_e": {"Sr": 1.34, "Mg": 1.45, "Ga": -2.04, "Al": -0.37}, "charges_of_unlike_sites_e": {"Al1": -0.81, "Al2": 0.06}, "mean_basin_volumes_Å3": {"Sr": 20.1, "Mg": 7.5, "Ga": 35.3, "Al": 25.6}}, "structure": {"cell": {"a": 4.419, "b": 4.446, "c": 11.615}, "sites": [["Sr", "2a", 0, 0, 0], ["Mg", "2b", 0, 0.5, 0.2564], ["Ga", "2a", 0, 0, 0.391], ["Al", "2a", 0, 0, 0.6116], ["Al", "2b", 0, 0.5, 0.7538]], "relaxed_in": "r²SCAN", "starting_structure": "a calculated one from the Alexandria database"}, "ground_state": {"method": "r²SCAN", "program": "our DFT code", "energy_above_hull_meV_per_atom": 0, "magnetic_order": "none"}, "run_times": {"this_property": ["Our DFT code, r²SCAN single point with Bader charges (5 atoms, 864 k-points): 27 s on 4 vCPUs (AMD EPYC)."]}}